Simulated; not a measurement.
{"formula": "Y2Pd2Sn", "space_group": "Immm", "property": "orbital make-up of the electronic states", "method": {"name": "r²SCAN, with Löwdin's projections of the states", "program": "our DFT code", "known_error": "In our tests on 61 crystals, our DFT code and VASP agreed within 0.05 eV on a centre and 1 point on a share nine times in ten, but another choice of orbitals often changes a share by 10 to 60% of itself, and typically moves a centre by 0.1 eV, or by 0.3 for an early metal's d and 0.7 for a metal's p."}, "notes": ["Our DFT code projects the states on free atoms' orbitals, made orthogonal by Löwdin's method, and our own script averages over energy, so counts and shares are approximate.", "A shell's centre is the mean energy of the middle 80% of its filled states, over all its element's atoms, and its marks are the means around their 10% and 90% points. Its count includes its share of the bonds, so a formally empty shell has one too.", "Energies are from the Fermi level, and states are counted down to −12 eV, or −17 for Y 4d, Sn 5s and Sn 5p. A shell may have gaps between its marks, so its centre is a mean and needn't be a level. Weight in a distant band can pull a mark far out, and the centre too.", "Densities of states are of both spins, and are converged to about 5%, except beside narrow peaks and in dips. Those at the Fermi level are averaged over about 0.1 eV, so beside a steep edge they take in its tail.", "The rest of the states lies in shells that aren't named, such as most elements' outer s, or in no orbital, as between the atoms. Most metals' empty p shells aren't projected on, so their neighbours' counts and shares take in part of that weight.", "The d shell of Y is wide enough to take in part of the neighbours' states, so its weight in the filled states and at the Fermi level can be too high.", "These states are calculated without spin–orbit coupling, which would split Sn 5p."], "caution": "The crystal's structure or ground state is in some doubt; see the notes after the results.", "values": {"filled_shells": {"Y 4d": {"electrons_per_atom": 1.9, "centre_eV": -2.53, "lower_mark_eV": -5.5, "upper_mark_eV": -0.5}, "Pd 4d": {"electrons_per_atom": 9.3, "centre_eV": -3.56, "lower_mark_eV": -4.5, "upper_mark_eV": -2.2}, "Sn 5s": {"electrons_per_atom": 1.3, "centre_eV": -8.0, "lower_mark_eV": -8.8, "upper_mark_eV": -3.2}, "Sn 5p": {"electrons_per_atom": 3.2, "centre_eV": -2.76, "lower_mark_eV": -5.0, "upper_mark_eV": -0.6}}, "states_at_the_fermi_level_per_eV_per_atom": 0.35, "mean_states_per_eV_per_atom_in_ranges_from_the_fermi_level": {"−1.5 to 0 eV": 0.52, "−0.3 to 0 eV": 0.35, "0 to 0.3 eV": 0.58, "0 to 1.5 eV": 0.82}, "shares_at_the_fermi_level_percent": {"Y 4d": 57, "Sn 5p": 15, "Pd 4d": 12, "Sn 5s": 1, "the rest": 15}, "states_at_the_fermi_level_per_eV_per_atom_of_its_element": {"Y 4d": 0.5, "Pd 4d": 0.1, "Sn 5s": 0.017, "Sn 5p": 0.27}}, "structure": {"cell": {"a": 4.541, "b": 5.885, "c": 8.228}, "sites": [["Y", "4i", 0, 0, 0.2958], ["Pd", "4g", 0, 0.2746, 0], ["Sn", "2b", 0, 0.5, 0.5]], "relaxed_in": "r²SCAN", "starting_structure": "a calculated one from the Alexandria database"}, "ground_state": {"method": "r²SCAN", "program": "our DFT code", "energy_above_hull_meV_per_atom": 19, "magnetic_order": "none"}, "notes_on_the_results": {"notes": ["Within 1.5 eV of the Fermi level the density of states, per eV and atom and averaged over about 0.1 eV, is highest (1.20) at +1.20 eV. Within 1.5 eV of the Fermi level it is lowest (0.32) at −0.10 eV.", "The remaining notes are on the crystal's structure and ground state.", "The crystal lies 19 meV per atom above another structure of this formula, one built by analogy with a form of Ce₂Pd₂Sn, in space group P4/mbm."]}, "run_times": {"this_property": ["Our DFT code, r²SCAN single point with density of states (5 atoms, 10×10×10 k-mesh, 18×18×18 k-mesh for the density of states): 35 s on 16 vCPUs (Intel Xeon)."]}}